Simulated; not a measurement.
{"formula": "Ba2Au3GaSb4", "space_group": "P-4m2", "property": "optical response and colour of a metal", "method": {"name": "r²SCAN+rVV10", "program": "dft", "known_error": "In our tests on 21 metals, its reflectance near 633 nm missed the measured one by 4 percentage points in the median, but by 19 to 28 in copper, TiN and AuAl₂, and in an earlier test by 38 in VN."}, "notes": ["The spectrum is that of independent particles, without local fields or spin–orbit coupling. The free electrons' damping isn't calculated, but taken as 0.1 eV. The transitions between bands are smeared by 0.1 eV, and their lifetimes, which would smooth peaks and dips, are left out.", "A reflectance is a flat surface's at normal incidence, and the colour is that of its mirror reflection in daylight. They and ε are means over polarisations. The film is free-standing and has that mean ε, and the sunlight is AM1.5G. The sphere is far smaller than the wavelength, and a value for a range is a mean over photon energy.", "r²SCAN+rVV10 puts the filled d bands of Au too high, so any transitions from them begin too low, in a true metal by some tenths of an eV.", "The lowest plasmon is taken as the first energy at which ε₁ rises through zero with an ε₂ under 2, or under 5 if that zero is sharp. The strongest peak of energy loss can lie far higher. Over 8 eV ε₁ often grazes zero, so the plasmon can be many eV wide, and another zero could have counted. Its energy hasn't been tested against measurement."], "structure": {"cell": {"a": 4.964, "c": 10.823}, "sites": [["Ba", "2g", 0, 0.5, 0.2462], ["Au", "1a", 0, 0, 0], ["Au", "2g", 0, 0.5, 0.6245], ["Ga", "1b", 0.5, 0.5, 0], ["Sb", "1c", 0.5, 0.5, 0.5], ["Sb", "1d", 0, 0, 0.5], ["Sb", "2g", 0, 0.5, 0.8752]], "relaxed_in": "r²SCAN+rVV10", "starting_structure": "a calculated one from the Alexandria database"}, "values": {"unscreened_plasma_energy_of_free_electrons_eV": 4.59, "least_unscreened_plasma_energy_over_polarisations_eV": 1.34, "polarisation_of_plasmon_and_onset": "across c", "lowest_plasmon_eV": 11.36, "interband_onset_eV": null, "reflectance_percent": {"450 nm": 48, "550 nm": 51, "633 nm": 48, "650 nm": 50}, "permittivity_at_633_nm": {"ε1": 2.5, "ε2": 15}, "interband_ε2": {"0.5 eV": 29, "0.75 eV": 17, "1 eV": 15, "1.25 eV": 14, "1.5 eV": 18, "2 eV": 15, "3 eV": 15, "5 eV": 6.6}, "colour_CIELAB": {"L*": 76, "a*": -2, "b*": 1, "C*": 2}, "sunlight_absorbed_by_an_opaque_piece_percent": 45, "daylight_through_a_10_nm_film_percent": 28, "width_of_hyperbolic_range_eV": 0.0, "absorption_of_a_small_sphere_in_water_um2_per_um3": {"400 to 700 nm": 16, "700 to 1350 nm": 5.7}, "mean_interband_ε2_from_800_to_2500_nm": 17}, "ground_state": {"method": "r²SCAN+rVV10", "program": "dft", "energy_above_hull_meV_per_atom": 53, "magnetic_order": "none"}, "notes_on_the_results": {"notes": ["The free electrons' plasma energy is 4.59 eV (5.5 across c and 1.3 along c). The plasmon is given for light polarised across c, where the crystal conducts best. That polarisation's ε₁ first rises through zero at 2.02 eV, but with an ε₂ of 15 that is too damped to count as a plasmon. The lowest zero that is sharp, or has little loss, is the plasmon at 11.36 eV.", "Up to 8 eV, the mean ε₂ of the transitions between bands has a local peak of 20 at 1.6 eV. For light polarised across c, the ε₂ of the transitions between bands is already over 1 at 0.3 eV, the lowest energy that is looked at, so no onset is given. A clear window, in which it stays under 1 just above the plasmon, is looked for only where the plasmon lies under 5 eV.", "At 633 nm, by axis, ε is −0.93 + 14i across c and 9.3 + 16i along c. Depending on the polarisation, it reflects 49% across c and 44% along c, a contrast of 5 points.", "The absorption of a small sphere of it in water has no strong, clear peak between 0.5 and 5 eV, but rises to 81 μm² per μm³ by 5 eV. The sphere's plasmon needs ε₁ near −3.5 and a small ε₂.", "From 0.3 eV, the lowest energy that is looked at, to 2.01 eV, ε₁ is negative for one polarisation and positive for another, and that is the widest of several such stretches. But to count as hyperbolic it has to be larger in size than ε₂ in both, and no such range is 0.05 eV wide. Within that stretch it comes nearest at 0.95 eV, where ε is −21 + 21i across c and 12 + 13i along c."]}, "run_times": {"this_property": ["r²SCAN+rVV10 single point with independent-particle optics (10 atoms, 216 k-points, 161 bands, k·p interpolation between the k-points): 91 s on 4 vCPUs (AMD EPYC)."]}}